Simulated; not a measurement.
{"material": "Al₀.₁₈₇₅Ga₀.₈₁₂₅N/In₀.₁₂₅Al₀.₈₇₅N on AlN(0001)", "family": "junctions of wurtzite nitrides and oxides", "design": {"substrate": "AlN", "face": "0001", "first": "Al0.1875Ga0.8125N", "second": "In0.125Al0.875N"}, "junction": "Al₀.₁₈₇₅Ga₀.₈₁₂₅N/In₀.₁₂₅Al₀.₈₇₅N on AlN(0001)", "substrate": "AlN", "face": "0001", "method": "VASP. Each layer is strained to the substrate's lattice and relaxed in r²SCAN+rVV10. Its band edges are HSE06's, plus the shift that spin–orbit coupling gives the valence edge in r²SCAN. A superlattice of the two, relaxed in r²SCAN, lines them up. An alloy's conduction edge is the centre of its lowest unfolded valley.", "check_against_measurements": {"summary": "Against ten measured wurtzite junctions, all with GaN or ZnO as one side, changes in the barrier for holes were worse than predicting none. That comes from ScAlN on GaN, which missed a second-hand value (Jin et al., 2020, as quoted by Lonergan et al., 2026) by 0.79 eV. Our DFT code gives the same barrier within 0.01, and the cause is unchecked. Scandium was left out of these rules after that was seen. The other nine missed by 0.07 on average, where their measured barriers average only 0.11 and none is over 0.25, so they miss the bar too. Of four barriers for electrons, two came out at about half the measured value, and one at over twice it. Larger barriers are unchecked, and the gaps weren't scored.", "properties": {"barrier for electrons": {"bar": "missed, with only four measured junctions against the six needed, which were 0.18 eV off on barriers that average 0.33", "least_change_taken_as_resolved": "0.35 eV"}, "barrier for holes": {"bar": "missed, with an error in a change of 0.25 eV, or 0.09 without one junction with scandium, where predicting no change has 0.17 and the bar is half of that", "least_change_taken_as_resolved": "0.35 eV"}}, "failed": {"barrier for holes, counting one junction with scandium, which was then left out of the family": "an error in a change of 0.25 eV, against a bar of 0.09 and 0.17 for predicting no change"}}, "limits": "The atoms are at rest and the interfaces abrupt. Each layer is taken as coherent and uniform, whether or not it could be grown so. This method's gaps are mostly too small, by up to about 0.3 eV in cubic III–V compounds, 0.5 in cubic II–VI ones and 0.9 in ZnO, so it can close a narrow gap that is really open. On this polar face the layers' polarisation gives them fields. The barriers are the steps at the interfaces, without those. An alloy's small cell can split its top valence bands without any strain, which lifts its valence edge. The small cell also mixes the valleys, so the conduction edge can lie 0.3 eV above the cell's lowest level, and is then uncertain by about 0.1. The line-up is the mean over two cuts of the alloy's cell, of which the first is shown.", "definition": "A barrier is the step in energy that a carrier meets in passing from the first layer into the second, as the mean of the superlattice's two interfaces. For electrons it is the second layer's conduction edge less the first's, and for holes the first layer's valence edge less the second's.", "barriers_eV": {"HSE06": {"electrons": 0.365, "holes": 0.404}, "HSE06 with spin–orbit coupling": {"electrons": 0.365, "holes": 0.404}}, "alignment_as_calculated": "of type I, with both carriers in the first layer", "fields_along_0001_in_the_superlattices_layers_MV_per_cm": [-1.9, 2.5], "first_layer": {"material": "Al0.1875Ga0.8125N", "cell": "one special quasirandom structure of 32 atoms", "unstrained_a_by_Vegards_law_A": 3.167, "mean_strain_in_plane_percent": -2.05, "strain_along_growth_axis_percent": 1.1, "mean_tensile_stress_in_plane_GPa": -9.9, "mean_bond_lengths_A": {"Al–N": 1.876, "Ga–N": 1.926}, "band_gap_eV": {"HSE06": 3.694, "HSE06 with spin–orbit coupling": 3.693}, "HSE06_valleys_above_conduction_edge_eV": {"Γ": [0.0], "U": [1.72, 1.75, 1.72], "K": [2.28], "M": [2.92, 2.97, 2.92]}, "r2SCAN_splitting_of_top_two_valence_bands_by_strain_and_the_cells_low_symmetry_eV": 0.01, "structure_before_relaxing": {"cell_A": [[6.204, 0.0, 0.0], [-3.102, 5.373, 0.0], [0.0, 0.0, 10.413]], "symbols": ["Al", "N", "Ga", "N", "Ga", "N", "Ga", "N", "Ga", "N", "Ga", "N", "Ga", "N", "Ga", "N", "Al", "N", "Ga", "N", "Ga", "N", "Ga", "N", "Ga", "N", "Al", "N", "Ga", "N", "Ga", "N"], "positions_A": [[-0.0, 1.791, 1.302], [-0.0, 1.791, 3.254], [1.551, 0.895, 3.905], [1.551, 0.895, 0.651], [-0.0, 1.791, 6.508], [-0.0, 1.791, 8.46], [1.551, 0.895, 9.111], [1.551, 0.895, 5.857], [-1.551, 4.477, 1.302], [-1.551, 4.477, 3.254], [-0.0, 3.582, 3.905], [-0.0, 3.582, 0.651], [-1.551, 4.477, 6.508], [-1.551, 4.477, 8.46], [-0.0, 3.582, 9.111], [-0.0, 3.582, 5.857], [3.102, 1.791, 1.302], [3.102, 1.791, 3.254], [4.653, 0.895, 3.905], [4.653, 0.895, 0.651], [3.102, 1.791, 6.508], [3.102, 1.791, 8.46], [4.653, 0.895, 9.111], [4.653, 0.895, 5.857], [1.551, 4.477, 1.302], [1.551, 4.477, 3.254], [3.102, 3.582, 3.905], [3.102, 3.582, 0.651], [1.551, 4.477, 6.508], [1.551, 4.477, 8.46], [3.102, 3.582, 9.111], [3.102, 3.582, 5.857]]}, "structure_after_relaxing": {"cell_A": [[6.204, 0.0, 0.0], [-3.102, 5.373, 0.0], [0.0, 0.0, 10.397]], "symbols": ["Al", "N", "Ga", "N", "Ga", "N", "Ga", "N", "Ga", "N", "Ga", "N", "Ga", "N", "Ga", "N", "Al", "N", "Ga", "N", "Ga", "N", "Ga", "N", "Ga", "N", "Al", "N", "Ga", "N", "Ga", "N"], "positions_A": [[-0.0, 1.789, 1.3], [-0.0, 1.792, 3.18], [1.552, 0.903, 3.887], [1.554, 0.933, 0.688], [0.0, 1.788, 6.511], [-0.0, 1.788, 8.449], [1.553, 0.898, 9.13], [1.551, 0.898, 5.828], [-1.553, 4.476, 1.319], [-1.584, 4.458, 3.262], [-0.0, 3.575, 3.899], [0.0, 3.545, 0.663], [-1.558, 4.475, 6.495], [-1.553, 4.481, 8.443], [-0.0, 3.583, 9.116], [0.0, 3.579, 5.839], [3.102, 1.792, 1.312], [3.102, 1.831, 3.203], [4.652, 0.903, 3.887], [4.65, 0.933, 0.688], [3.102, 1.796, 6.498], [3.102, 1.791, 8.438], [4.651, 0.898, 9.13], [4.653, 0.898, 5.828], [1.553, 4.476, 1.319], [1.585, 4.458, 3.262], [3.102, 3.574, 3.89], [3.102, 3.542, 0.659], [1.558, 4.475, 6.495], [1.553, 4.481, 8.443], [3.102, 3.58, 9.119], [3.102, 3.579, 5.778]]}}, "second_layer": {"material": "In0.125Al0.875N", "cell": "one special quasirandom structure of 32 atoms", "unstrained_a_by_Vegards_law_A": 3.157, "mean_strain_in_plane_percent": -1.74, "strain_along_growth_axis_percent": 1.14, "mean_tensile_stress_in_plane_GPa": -8.2, "mean_bond_lengths_A": {"Al–N": 1.885, "In–N": 2.076}, "band_gap_eV": {"HSE06": 4.462, "HSE06 with spin–orbit coupling": 4.462}, "HSE06_valleys_above_conduction_edge_eV": {"Γ": [0.0], "U": [1.21, 1.26, 1.21], "K": [1.4], "M": [2.06, 2.16, 2.06]}, "r2SCAN_splitting_of_top_two_valence_bands_by_strain_and_the_cells_low_symmetry_eV": 0.077, "structure_before_relaxing": {"cell_A": [[6.204, 0.0, 0.0], [-3.102, 5.373, 0.0], [0.0, 0.0, 10.233]], "symbols": ["In", "N", "Al", "N", "Al", "N", "Al", "N", "Al", "N", "In", "N", "Al", "N", "Al", "N", "Al", "N", "Al", "N", "Al", "N", "Al", "N", "Al", "N", "Al", "N", "Al", "N", "Al", "N"], "positions_A": [[-0.0, 1.791, 1.279], [-0.0, 1.791, 3.198], [1.551, 0.895, 3.838], [1.551, 0.895, 0.64], [-0.0, 1.791, 6.396], [-0.0, 1.791, 8.315], [1.551, 0.895, 8.954], [1.551, 0.895, 5.756], [-1.551, 4.477, 1.279], [-1.551, 4.477, 3.198], [-0.0, 3.582, 3.838], [-0.0, 3.582, 0.64], [-1.551, 4.477, 6.396], [-1.551, 4.477, 8.315], [-0.0, 3.582, 8.954], [-0.0, 3.582, 5.756], [3.102, 1.791, 1.279], [3.102, 1.791, 3.198], [4.653, 0.895, 3.838], [4.653, 0.895, 0.64], [3.102, 1.791, 6.396], [3.102, 1.791, 8.315], [4.653, 0.895, 8.954], [4.653, 0.895, 5.756], [1.551, 4.477, 1.279], [1.551, 4.477, 3.198], [3.102, 3.582, 3.838], [3.102, 3.582, 0.64], [1.551, 4.477, 6.396], [1.551, 4.477, 8.315], [3.102, 3.582, 8.954], [3.102, 3.582, 5.756]]}, "structure_after_relaxing": {"cell_A": [[6.204, 0.0, 0.0], [-3.102, 5.373, 0.0], [0.0, 0.0, 10.241]], "symbols": ["In", "N", "Al", "N", "Al", "N", "Al", "N", "Al", "N", "In", "N", "Al", "N", "Al", "N", "Al", "N", "Al", "N", "Al", "N", "Al", "N", "Al", "N", "Al", "N", "Al", "N", "Al", "N"], "positions_A": [[-0.0, 1.782, 1.286], [-0.0, 1.664, 3.379], [1.564, 0.88, 3.88], [1.681, 0.839, 0.543], [0.0, 1.753, 6.446], [-0.0, 1.773, 8.353], [1.572, 0.89, 8.92], [1.561, 0.873, 5.794], [-1.556, 4.494, 1.21], [-1.668, 4.561, 3.104], [0.0, 3.639, 3.927], [0.0, 3.721, 0.556], [-1.578, 4.474, 6.457], [-1.576, 4.475, 8.335], [0.0, 3.596, 8.904], [0.0, 3.576, 6.029], [3.102, 1.781, 1.258], [3.102, 1.789, 3.208], [4.64, 0.88, 3.88], [4.523, 0.839, 0.543], [3.102, 1.793, 6.39], [3.102, 1.802, 8.282], [4.632, 0.89, 8.92], [4.643, 0.873, 5.794], [1.556, 4.494, 1.21], [1.668, 4.561, 3.104], [3.102, 3.6, 3.799], [3.102, 3.569, 0.624], [1.578, 4.474, 6.457], [1.576, 4.475, 8.335], [3.102, 3.57, 8.959], [3.102, 3.583, 5.736]]}}, "superlattice_before_relaxing": {"cell_A": [[6.204, 0.0, 0.0], [-3.102, 5.373, 0.0], [0.0, 0.0, 30.958]], "symbols": ["Al", "N", "Ga", "N", "Ga", "N", "Ga", "N", "Ga", "N", "Ga", "N", "Ga", "N", "Ga", "N", "Al", "N", "Ga", "N", "Ga", "N", "Ga", "N", "Ga", "N", "Al", "N", "Ga", "N", "Ga", "N", "Al", "N", "Ga", "N", "Ga", "N", "Ga", "N", "Al", "N", "Ga", "N", "Ga", "N", "Al", "N", "In", "N", "Al", "N", "Al", "N", "Al", "N", "Al", "N", "In", "N", "Al", "N", "Al", "N", "Al", "N", "Al", "N", "Al", "N", "Al", "N", "Al", "N", "Al", "N", "Al", "N", "Al", "N", "In", "N", "Al", "N", "Al", "N", "In", "N", "Al", "N", "Al", "N", "Al", "N", "Al", "N"], "positions_A": [[-0.0, 1.789, 1.3], [-0.0, 1.792, 3.18], [1.552, 0.903, 3.887], [1.554, 0.933, 0.688], [0.0, 1.788, 6.511], [-0.0, 1.788, 8.449], [1.553, 0.898, 9.13], [1.551, 0.898, 5.828], [-1.553, 4.476, 1.319], [-1.584, 4.458, 3.262], [-0.0, 3.575, 3.899], [0.0, 3.545, 0.663], [-1.558, 4.475, 6.495], [-1.553, 4.481, 8.443], [-0.0, 3.583, 9.116], [0.0, 3.579, 5.839], [3.102, 1.792, 1.312], [3.102, 1.831, 3.203], [4.652, 0.903, 3.887], [4.65, 0.933, 0.688], [3.102, 1.796, 6.498], [3.102, 1.791, 8.438], [4.651, 0.898, 9.13], [4.653, 0.898, 5.828], [1.553, 4.476, 1.319], [1.585, 4.458, 3.262], [3.102, 3.574, 3.89], [3.102, 3.542, 0.659], [1.558, 4.475, 6.495], [1.553, 4.481, 8.443], [3.102, 3.58, 9.119], [3.102, 3.579, 5.778], [-0.0, 1.789, 11.697], [-0.0, 1.792, 13.578], [1.552, 0.903, 14.284], [1.554, 0.933, 11.086], [-1.553, 4.476, 11.717], [-1.584, 4.458, 13.659], [-0.0, 3.575, 14.297], [0.0, 3.545, 11.061], [3.102, 1.792, 11.71], [3.102, 1.831, 13.6], [4.652, 0.903, 14.284], [4.65, 0.933, 11.086], [1.553, 4.476, 11.717], [1.585, 4.458, 13.659], [3.102, 3.574, 14.287], [3.102, 3.542, 11.056], [0.0, 1.782, 16.882], [0.0, 1.664, 18.975], [1.564, 0.88, 19.476], [1.681, 0.839, 16.139], [-0.0, 1.753, 22.042], [-0.0, 1.773, 23.949], [1.572, 0.89, 24.516], [1.561, 0.873, 21.39], [-1.556, 4.494, 16.806], [-1.668, 4.561, 18.7], [-0.0, 3.639, 19.523], [-0.0, 3.721, 16.153], [-1.578, 4.474, 22.053], [-1.576, 4.475, 23.931], [0.0, 3.596, 24.5], [0.0, 3.576, 21.625], [3.102, 1.781, 16.854], [3.102, 1.789, 18.804], [4.64, 0.88, 19.476], [4.523, 0.839, 16.139], [3.102, 1.793, 21.986], [3.102, 1.802, 23.878], [4.632, 0.89, 24.516], [4.643, 0.873, 21.39], [1.556, 4.494, 16.806], [1.668, 4.561, 18.7], [3.102, 3.6, 19.395], [3.102, 3.569, 16.22], [1.578, 4.474, 22.053], [1.576, 4.475, 23.931], [3.102, 3.57, 24.555], [3.102, 3.583, 21.332], [0.0, 1.782, 27.123], [0.0, 1.664, 29.216], [1.564, 0.88, 29.717], [1.681, 0.839, 26.381], [-1.556, 4.494, 27.047], [-1.668, 4.561, 28.941], [-0.0, 3.639, 29.764], [-0.0, 3.721, 26.394], [3.102, 1.781, 27.095], [3.102, 1.789, 29.045], [4.64, 0.88, 29.717], [4.523, 0.839, 26.381], [1.556, 4.494, 27.047], [1.668, 4.561, 28.941], [3.102, 3.6, 29.636], [3.102, 3.569, 26.461]]}, "superlattice_after_relaxing": {"cell_A": [[6.204, 0.0, 0.0], [-3.102, 5.373, 0.0], [0.0, 0.0, 30.958]], "symbols": ["Al", "N", "Ga", "N", "Ga", "N", "Ga", "N", "Ga", "N", "Ga", "N", "Ga", "N", "Ga", "N", "Al", "N", "Ga", "N", "Ga", "N", "Ga", "N", "Ga", "N", "Al", "N", "Ga", "N", "Ga", "N", "Al", "N", "Ga", "N", "Ga", "N", "Ga", "N", "Al", "N", "Ga", "N", "Ga", "N", "Al", "N", "In", "N", "Al", "N", "Al", "N", "Al", "N", "Al", "N", "In", "N", "Al", "N", "Al", "N", "Al", "N", "Al", "N", "Al", "N", "Al", "N", "Al", "N", "Al", "N", "Al", "N", "Al", "N", "In", "N", "Al", "N", "Al", "N", "In", "N", "Al", "N", "Al", "N", "Al", "N", "Al", "N"], "positions_A": [[0.0, 1.744, 1.307], [0.0, 1.756, 3.192], [1.557, 0.894, 3.895], [1.566, 0.909, 0.65], [-0.0, 1.782, 6.505], [-0.0, 1.784, 8.447], [1.55, 0.893, 9.126], [1.554, 0.891, 5.835], [-1.585, 4.473, 1.356], [-1.599, 4.449, 3.291], [0.0, 3.554, 3.876], [0.0, 3.539, 0.874], [-1.554, 4.466, 6.491], [-1.55, 4.477, 8.441], [-0.0, 3.577, 9.112], [-0.0, 3.568, 5.828], [3.102, 1.788, 1.284], [3.102, 1.827, 3.19], [4.647, 0.894, 3.895], [4.638, 0.909, 0.65], [3.102, 1.785, 6.506], [3.102, 1.783, 8.445], [4.653, 0.893, 9.126], [4.65, 0.891, 5.835], [1.585, 4.473, 1.356], [1.599, 4.449, 3.291], [3.102, 3.558, 3.912], [3.102, 3.537, 0.573], [1.554, 4.466, 6.491], [1.55, 4.477, 8.441], [3.102, 3.578, 9.102], [3.102, 3.565, 5.796], [-0.0, 1.791, 11.697], [-0.0, 1.802, 13.59], [1.572, 0.905, 14.246], [1.55, 0.933, 11.083], [-1.557, 4.473, 11.701], [-1.592, 4.458, 13.641], [-0.0, 3.6, 14.281], [-0.0, 3.544, 11.059], [3.102, 1.798, 11.682], [3.102, 1.85, 13.563], [4.632, 0.905, 14.246], [4.654, 0.933, 11.083], [1.557, 4.473, 11.701], [1.592, 4.458, 13.641], [3.102, 3.575, 14.283], [3.102, 3.544, 11.037], [0.0, 1.782, 16.911], [0.0, 1.675, 18.996], [1.565, 0.89, 19.487], [1.68, 0.846, 16.171], [0.0, 1.759, 22.044], [0.0, 1.778, 23.944], [1.572, 0.894, 24.514], [1.563, 0.878, 21.393], [-1.566, 4.501, 16.825], [-1.675, 4.571, 18.711], [0.0, 3.654, 19.527], [-0.0, 3.729, 16.219], [-1.577, 4.479, 22.057], [-1.576, 4.479, 23.928], [0.0, 3.6, 24.5], [0.0, 3.582, 21.624], [3.102, 1.797, 16.864], [3.102, 1.8, 18.809], [4.639, 0.89, 19.487], [4.524, 0.846, 16.171], [3.102, 1.798, 21.992], [3.102, 1.807, 23.877], [4.632, 0.894, 24.514], [4.641, 0.878, 21.393], [1.566, 4.501, 16.825], [1.675, 4.571, 18.711], [3.102, 3.608, 19.413], [3.102, 3.578, 16.2], [1.577, 4.479, 22.057], [1.576, 4.479, 23.928], [3.102, 3.575, 24.554], [3.102, 3.588, 21.337], [0.0, 1.785, 27.115], [0.0, 1.666, 29.2], [1.567, 0.886, 29.701], [1.68, 0.842, 26.371], [-1.555, 4.499, 27.041], [-1.669, 4.565, 28.929], [0.0, 3.643, 29.75], [0.0, 3.725, 26.387], [3.102, 1.783, 27.083], [3.102, 1.789, 29.019], [4.637, 0.886, 29.701], [4.524, 0.842, 26.371], [1.555, 4.499, 27.041], [1.669, 4.565, 28.929], [3.102, 3.597, 29.613], [3.102, 3.574, 26.453]]}, "run_times": ["r²SCAN+rVV10 relaxation of a strained layer in VASP, 2 runs (32 atoms): 1,366 to 1,829 s each on 16 vCPUs (AMD EPYC).", "r²SCAN and HSE06 levels of a strained layer in VASP, 2 runs (32 atoms): 829 to 1,935 s each on 16 vCPUs (AMD EPYC, Intel Xeon).", "r²SCAN levels of a strained layer, without and with spin–orbit coupling, in VASP, 2 runs (32 atoms): 516 to 1,033 s each on 16 vCPUs (AMD EPYC).", "r²SCAN relaxation of the superlattice in VASP, 2 runs (96 atoms): 1,793 to 2,965 s each on 60 vCPUs (AMD EPYC)."]}